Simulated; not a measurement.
{"formula": "Mg2Si", "space_group": "Fm-3m", "property": "sound speeds, the Debye temperature, and rough estimates of the thermal conductivity", "method": {"name": "Christoffel's equation for sound, starting from the crystal as relaxed in revPBE", "program": "dft", "run_in": "revPBE", "by_quantity": ["Debye temperature, longitudinal speed of sound, transverse speed of sound: revPBE, from the elastic constants"], "in_general": "The elastic constants, from strained cells in the ground state's own method, give the speeds and the Debye temperature. Cahill's model gives the conductivity of a glass, and Slack's formula a rough one for the crystal, with no scattering calculated and the anharmonicity guessed from Poisson's ratio. In our test on 51 measured crystals, with r²SCAN's elastic constants, Slack's was typically off by a factor of 2.6, either way. The ground state's own program gives the stresses. Our own scripts fit the elastic constants to them, and apply the published formulas."}, "structure": {"cell": {"a": 6.409}, "sites": [["Mg", "8c", 0.25, 0.25, 0.25], ["Si", "4a", 0, 0, 0]], "relaxed_in": "revPBE", "starting_structure": "a measured one from the Crystallography Open Database"}, "values": {"longitudinal_sound_speed_of_a_polycrystal_in_km/s": 7.58, "shear_sound_speed_of_a_polycrystal_in_km/s": 4.79, "Debye_mean_of_the_sound_speeds_in_km/s": 5.27, "highest_sound_speed_in_any_direction_in_km/s": 7.65, "lowest_sound_speed_in_any_direction_in_km/s": 4.73, "acoustic_impedance_of_a_polycrystal_in_MRayl": 14.7, "Debye_temperature_from_the_elastic_constants_in_K": 560, "least_lattice_thermal_conductivity_at_300_K_by_Cahill's_model_in_W/(m_K)": 1.01, "lattice_thermal_conductivity_at_300_K_by_Slack's_formula_in_W/(m_K)": 49.1}, "notes_on_the_results": {"notes": ["Sound, from the elastic constants by the DFT code's revPBE: in a polycrystal 7.58 km/s lengthwise and 4.79 in shear, from a bulk modulus of 52.0 GPa, a shear modulus of 44.3 GPa and a density of 1.93 g/cm³. Its acoustic impedance is 14.7 MRayl.", "The three waves' speeds in km/s are 7.65, 4.73 and 4.73 along a. Over all directions they range from 4.73 to 7.65.", "Debye temperature: 560 K, from a mean speed of 5.27 km/s, which is over the single crystal's directions and weights the slowest waves most.", "Cahill's model gives 1.01 W/(m K) at 300 K for the conductivity that its lattice would have as a glass, which is roughly the least that it could have.", "Slack's formula gives 49 W/(m K) at 300 K, for 3 atoms in the primitive cell and a Grüneisen parameter of 1.17, which is only guessed from Poisson's ratio, 0.17. No scattering of phonons was calculated."]}, "run_times": {"this_calculation": ["revPBE relaxation in a fixed cell for the elastic constants, 2 runs (3 atoms, 16×16×16 k-mesh, 3 steps): 5 to 13 s each on 16 vCPUs (Intel Xeon)."]}}